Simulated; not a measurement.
{"formula": "CaLa5Y4", "space_group": "P4/mmm", "property": "orbital make-up of the electronic states", "method": {"name": "r²SCAN, with Löwdin's projections of the states", "program": "our DFT code", "known_error": "In our tests on 61 crystals, our DFT code and VASP agreed within 0.05 eV on a centre and 1 point on a share nine times in ten, but another choice of orbitals often changes a share by 10 to 60% of itself, and typically moves a centre by 0.1 eV, or by 0.3 for an early metal's d and 0.7 for a metal's p."}, "notes": ["Our DFT code projects the states on free atoms' orbitals, made orthogonal by Löwdin's method, and our own script averages over energy, so counts and shares are approximate.", "A shell's centre is the mean energy of the middle 80% of its filled states, over all its element's atoms, and its marks are the means around their 10% and 90% points. Its count includes its share of the bonds, so a formally empty shell has one too.", "Energies are from the Fermi level, and states are counted down to −12 eV, or −17 for La 5d and Y 4d. A shell may have gaps between its marks, so its centre is a mean and needn't be a level. Weight in a distant band can pull a mark far out, and the centre too.", "Densities of states are of both spins, and are converged to about 5%, except beside narrow peaks and in dips. Those at the Fermi level are averaged over about 0.1 eV, so beside a steep edge they take in its tail.", "The rest of the states lies in shells that aren't named, such as most elements' outer s, or in no orbital, as between the atoms. Most metals' empty p shells aren't projected on, so their neighbours' counts and shares take in part of that weight.", "The empty d shell of Ca is projected on for the shares, and not for the counts.", "The d shells of Ca, La and Y are wide enough to take in part of the neighbours' states, so their weight in the filled states and at the Fermi level can be too high.", "The f shell of La is empty in the free atom, so its count is mixed in from other states, and its weight in the filled states and at the Fermi level depends much on the projection.", "The remaining notes are on the crystal's structure and ground state.", "r²SCAN can give a metal moments that are too large, or that the real one lacks, and can choose the wrong order."], "caution": "The crystal's structure or ground state is in some doubt; see the notes after the results.", "values": {"filled_shells": {"La 5d": {"electrons_per_atom": 2.5, "centre_eV": -0.91, "lower_mark_eV": -1.9, "upper_mark_eV": -0.2}, "La 4f": {"electrons_per_atom": 0.1, "centre_eV": -0.57, "lower_mark_eV": -1.3, "upper_mark_eV": -0.1}, "Y 4d": {"electrons_per_atom": 1.8, "centre_eV": -0.82, "lower_mark_eV": -1.7, "upper_mark_eV": -0.2}}, "states_at_the_fermi_level_per_eV_per_atom": 0.93, "mean_states_per_eV_per_atom_in_ranges_from_the_fermi_level": {"−1.5 to 0 eV": 1.34, "−0.3 to 0 eV": 1.03, "0 to 0.3 eV": 0.93, "0 to 1.5 eV": 1.62}, "shares_at_the_fermi_level_percent": {"La 5d": 49, "Y 4d": 31, "Ca 3d": 5, "La 4f": 5, "the rest": 9}, "states_at_the_fermi_level_per_eV_per_atom_of_its_element": {"Ca 3d": 0.5, "La 5d": 0.91, "La 4f": 0.09, "Y 4d": 0.73}}, "structure": {"cell": {"a": 3.773, "c": 26.046}, "sites": [["Ca", "1a", 0, 0, 0], ["La", "1d", 0.5, 0.5, 0.5], ["La", "2h", 0.5, 0.5, 0.1106], ["La", "2h", 0.5, 0.5, 0.3046], ["Y", "2g", 0, 0, 0.2066], ["Y", "2g", 0, 0, 0.4024]], "relaxed_in": "r²SCAN", "starting_structure": "a calculated one from the Alexandria database"}, "ground_state": {"method": "r²SCAN", "program": "our DFT code", "energy_above_hull_meV_per_atom": 22, "magnetic_order": "ferrimagnetic"}, "notes_on_the_results": {"notes": ["Within 1.5 eV of the Fermi level the density of states, per eV and atom and averaged over about 0.1 eV, is highest (2.43) at +1.35 eV. Within 1.5 eV of the Fermi level it is lowest (0.87) at the lower end of that range.", "The remaining notes are on the crystal's structure and ground state.", "In its magnetic order, a distortion shifts atoms by up to 0.03 Å, which is averaged out in the structure that is given."]}, "run_times": {"this_property": ["Our DFT code, r²SCAN single point with density of states, with its SCF unconverged, 2 runs (20 atoms, 150 k-points, 459-point k-mesh for the density of states, spin-polarised): 25 to 28 min each on 16 vCPUs (AMD EPYC).", "Our DFT code, r²SCAN single point with density of states, 2 runs (20 atoms, 150 k-points, 459-point k-mesh for the density of states, spin-polarised): 20 to 22 min each on 32 vCPUs (AMD EPYC).", "Together these used 37 vCPU-hours.", "Of these, the runs added for the analysis of the shells (methods run: r²SCAN) used 18 vCPU-hours.", "Of these, the runs added for the analysis of the Fermi level (methods run: r²SCAN) used 19 vCPU-hours.", "A calculation may also rest on runs that weren't added for it."]}}